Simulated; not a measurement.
{"formula": "FeC2O4·2H2O", "space_group": "C2/c", "property": "magnetic ground state among collinear orders", "method": {"name": "r²SCAN+U+rVV10 (U = 2.5 eV on Fe)", "program": "dft", "known_error": "On oxides and halides with a U in our tests, it told rightly whether a magnet has a net moment or is an antiferromagnet in 158 of 184, missed measured ordered moments by 0.3 μB on average, and gave an order to 10 of 11 that really have none. Its competing phases and elements may have used one too. Put on one zero, their energies agreed within 0.13 meV per atom in nine of ten, but about one magnetic run in fifty ended in another state."}, "notes": ["The moments are spins alone, and a site's is that within a sphere whose radius is about 0.4 of its atom's shortest bond.", "In our tests on oxides, the gap in r²SCAN with a U missed measured ones by 0.5 eV on average, and was about as often too wide as too narrow."], "caution": "Some of these results are doubtful; see the notes after them.", "structure": {"cell": {"a": 11.026, "b": 5.555, "c": 9.374, "beta": 124.17}, "sites": [["Fe", "4e", 0, 0.0571, 0.25], ["H", "8f", 0.1729, 0.1575, 0.1445], ["H", "8f", 0.2731, -0.123, 0.8472], ["C", "8f", 0.051, 0.4418, 0.8499], ["O", "8f", 0.0878, 0.3568, 0.4232], ["O", "8f", 0.0882, 0.24, 0.9217], ["O", "8f", 0.1891, 0.0576, 0.2396]], "relaxed_in": "r²SCAN+U+rVV10 (U = 2.5 eV on Fe)", "starting_structure": "a measured one from the Crystallography Open Database"}, "values": {"magnetic_order": "antiferromagnetic", "kind_of_order_is_decided_in_this_method": true, "net_moment_μB_per_formula_unit": 0.0, "site_moments_μB": {"Fe": [3.5, -3.5]}, "list_of_orders": [{"order": "the ground state's order (spins opposed in half of the Fe–Fe pairs at 4.73 Å and all at 5.29 Å)", "energy_meV_per_magnetic_atom": -5.8}, {"order": "spins opposed in all of the Fe–Fe pairs at 4.73 Å and half at 5.29 Å", "energy_meV_per_magnetic_atom": -5.8}, {"order": "spins opposed in none of the Fe–Fe pairs at 4.73 Å and half at 5.29 Å", "energy_meV_per_magnetic_atom": -5.8}, {"order": "spins opposed in half of the Fe–Fe pairs at 4.73 Å and none at 5.29 Å", "energy_meV_per_magnetic_atom": -5.7}, {"order": "parallel spins", "energy_meV_per_magnetic_atom": 0}]}, "ground_state": {"method": "r²SCAN+U+rVV10", "program": "dft", "energy_above_hull_meV_per_atom": 41}, "notes_on_the_results": {"notes": ["By their coarse meshes of k-points, the list's energies can be several meV off.", "Its volume ends 8% smaller and its cell's a ends 9% shorter than in the measured structure from which it began. The calculation leaves out thermal and zero-point expansion.", "Spins are opposed in half of the Fe–Fe pairs at 4.73 Å and in all at 5.28 Å. The spins form (1 1 −1) layers 1.8 to 2.9 Å apart, two up and two down.", "This is the lowest state found from 16 collinear starts. The list's distances and energies, per Fe, are from rougher runs with fewer k-points, on the structure relaxed from parallel spins. With the two compared states relaxed and with the full k-points, this state lies 5.8 meV per Fe below parallel spins. The list leaves out further states, from −0.2 up.", "The electrons with a U may settle in several states, and this is the lowest that a search found in this cell."]}}